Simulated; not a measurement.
{"formula": "YNi2P2", "space_group": "I4/mmm", "property": "optical response and colour of a metal", "method": {"name": "r²SCAN", "program": "dft", "known_error": "In our tests on 21 metals, its reflectance near 633 nm missed the measured one by 4 percentage points in the median, but by 19 to 28 in copper, TiN and AuAl₂, and in an earlier test by 38 in VN."}, "notes": ["The spectrum is that of independent particles, without local fields or spin–orbit coupling. The free electrons' damping isn't calculated, but taken as 0.1 eV. The transitions between bands are smeared by 0.1 eV, and their lifetimes, which would smooth peaks and dips, are left out.", "A reflectance is a flat surface's at normal incidence, and the colour is that of its mirror reflection in daylight. They and ε are means over polarisations. The film is free-standing and has that mean ε, and the sunlight is AM1.5G. The sphere is far smaller than the wavelength, and a value for a range is a mean over photon energy.", "The lowest plasmon is taken as the first energy at which ε₁ rises through zero with an ε₂ under 2, or under 5 if that zero is sharp. The strongest peak of energy loss can lie far higher. Over 8 eV ε₁ often grazes zero, so the plasmon can be many eV wide, and another zero could have counted. Its energy hasn't been tested against measurement."], "values": {"unscreened_plasma_energy_of_free_electrons_eV": 4.25, "least_unscreened_plasma_energy_over_polarisations_eV": 4.04, "polarisation_of_plasmon_and_onset": "along c", "lowest_plasmon_eV": 18.47, "interband_onset_eV": null, "reflectance_percent": {"450 nm": 44, "550 nm": 44, "633 nm": 46, "650 nm": 47}, "permittivity_at_633_nm": {"ε1": 2.5, "ε2": 13}, "interband_ε2": {"0.5 eV": 15, "0.75 eV": 27, "1 eV": 33, "1.25 eV": 30, "1.5 eV": 18, "2 eV": 13, "3 eV": 12, "5 eV": 7.4}, "colour_CIELAB": {"L*": 72, "a*": 1, "b*": 0, "C*": 1}, "sunlight_absorbed_by_an_opaque_piece_percent": 48, "daylight_through_a_10_nm_film_percent": 32, "width_of_hyperbolic_range_eV": 0.0, "absorption_of_a_small_sphere_in_water_um2_per_um3": {"400 to 700 nm": 16, "700 to 1350 nm": 6.0}, "mean_interband_ε2_from_800_to_2500_nm": 27}, "structure": {"cell": {"a": 3.864, "c": 9.327}, "sites": [["Y", "2a", 0, 0, 0], ["Ni", "4d", 0, 0.5, 0.25], ["P", "4e", 0, 0, 0.3757]], "relaxed_in": "r²SCAN", "starting_structure": "a calculated one from the Materials Project"}, "ground_state": {"method": "r²SCAN", "program": "dft", "energy_above_hull_meV_per_atom": 0, "magnetic_order": "none"}, "notes_on_the_results": {"notes": ["The free electrons' plasma energy is 4.25 eV (4.0 across c and 4.6 along c). The plasmon is given for light polarised along c, where the crystal conducts best. That polarisation's ε₁ first rises through zero at 0.63 eV, but with an ε₂ of 44 that is too damped to count as a plasmon. The lowest zero that is sharp, or has little loss, is the plasmon at 18.47 eV.", "Up to 8 eV, the mean ε₂ of the transitions between bands has local peaks of 34 at 1.1 eV, 9.2 at 5.5 eV and 11 at 6.8 eV. For light polarised along c, the ε₂ of the transitions between bands is already over 1 at 0.3 eV, the lowest energy that is looked at, so no onset is given. A clear window, in which it stays under 1 just above the plasmon, is looked for only where the plasmon lies under 5 eV.", "At 633 nm, by axis, ε is 5.0 + 14i across c and −2.7 + 12i along c. Depending on the polarisation, it reflects 43% across c and 50% along c, a contrast of 7 points.", "The absorption of a small sphere of it in water has no strong, clear peak between 0.5 and 5 eV, but rises to 47 μm² per μm³ by 5 eV. The sphere's plasmon needs ε₁ near −3.5 and a small ε₂.", "From 1.42 eV to 2.31 eV, ε₁ is negative for one polarisation and positive for another, and that is the widest of several such stretches. But to count as hyperbolic it has to be larger in size than ε₂ in both, and no such range is 0.05 eV wide. Within that stretch it comes nearest at 1.91 eV, where ε is 4.7 + 14i across c and −4.1 + 11i along c."]}, "run_times": {"this_property": ["r²SCAN single point with independent-particle optics (5 atoms, 864 k-points, 38 empty bands): 2.9 min on 4 vCPUs (AMD EPYC)."]}}